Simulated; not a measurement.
{"formula": "Si", "space_group": "P6_3/mmc", "property": "band gap under pressure", "method": {"name": "r²SCAN, from cells of slightly less and more volume with the shape and atoms relaxed, at 0 K", "program": "dft", "known_error": "In our tests of r²SCAN on nine mostly stiff crystals without moments, the gap's dE/d ln V was on average 1.0 eV from the measured one and its dE/dP 7 meV per GPa, though a soft crystal's error per GPa can be many times that."}, "notes": ["The remaining notes are on the crystal's structure and ground state.", "A crystal with this formula and space group has been made, but this one began from another, predicted structure, and needn't have the same arrangement of atoms.", "The gap in r²SCAN is typically 20 to 30% too narrow, by our tests."], "caution": "The crystal's structure or ground state is in some doubt; see the notes after the results.", "structure": {"cell": {"a": 10.374, "c": 16.983}, "sites": [["Si", "4e", 0, 0, 0.1817], ["Si", "4f", "1/3", "2/3", 0.1804], ["Si", "6h", 0.5348, 0.0696, 0.25], ["Si", "6h", 0.7977, 0.5954, 0.25], ["Si", "12k", 0.1235, 0.247, 0.6386], ["Si", "12k", 0.4579, 0.9158, 0.1353], ["Si", "24l", 0.0499, 0.3306, 0.0645]], "relaxed_in": "r²SCAN", "starting_structure": "a calculated one from the Alexandria database"}, "values": {"gap_slope_with_pressure_meV_per_GPa": -26.3, "gap_slope_with_log_volume_eV": 2.16, "least_direct_gap_slope_with_log_volume_eV": 2.16, "hydrostatic_bulk_modulus_GPa": 82.3}, "measured": ["Measured on Si (cubic diamond, Fd-3m): bulk modulus 98 GPa (298 K).", "Measured on Si (diamond, Fd-3m): bulk modulus 99 GPa.", "Measured on Si (diamond structure, Fd-3m): bulk modulus 102 GPa (single crystal).", "Measured on Si (Fd-3m): pressure slope of the gap -14 meV/GPa (indirect).", "Measured on Si (Fd-3m): pressure slope of the gap -14.3 meV/GPa (indirect).", "Measured on Si (Fd-3m): pressure slope of the gap -14.1 meV/GPa (indirect)."], "ground_state": {"method": "r²SCAN", "program": "dft", "energy_above_hull_meV_per_atom": 85, "band_gap_eV": 1.5, "magnetic_order": "none"}, "notes_on_the_results": {"notes": ["With 2% less and more volume (steps of 0.02 in ln V), and the shape and atoms relaxed, the pressure changes by +1.72 and −1.58 GPa, which is a bulk modulus of 82.3 GPa. Each 1% of volume changes a by 0.34% and c by 0.32%.", "The r²SCAN gap changes by −44 meV when squeezed and by +42 meV when stretched, so dE/d ln V is 2.16 eV and dE/dP is −26.3 meV per GPa.", "The gap stays direct, so the least direct gap has nearly the same slope.", "The remaining notes are on the crystal's structure and ground state.", "Another structure of this formula, a measured one (COD 4104917) in space group Fd-3m, lies 85 meV per atom below the crystal."]}, "run_times": {"this_property": ["r²SCAN relaxation in a fixed cell, 5 runs (68 atoms, 48 k-points): from 19 s (1 step) to 33 s (3 steps) on 16 vCPUs (AMD EPYC), summing to 2.0 min.", "r²SCAN single point with band energies, 3 runs (68 atoms, 18 k-points, bands at 12 k-points): 14 to 29 s each on 16 vCPUs (AMD EPYC), summing to 67 s.", "Together these used 51 vCPU-minutes."]}}